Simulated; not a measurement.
{"series": "Knocking Ge, kicked with any ligands of its own, off Si₀.₅Ge₀.₅, along the normal", "what_changes": "the face and its ending, and with them the slab", "about": "These values are gathered from the members' own records, and the series may have further members that aren't given here. A pair of members is compared in the methods that have both. The methods disagree on it if two put it in opposite orders, each by more than any stated margin, and it's otherwise too close to tell if one is within that margin. Signs are counted likewise. A percentage is null where the mean size is within the margin. Agreement between methods doesn't show that they're right.", "quantities": [{"quantity": "the least kick that takes it off, in eV", "methods_and_checks": ["Molecular dynamics in r²SCAN in VASP, on few k-points, with each threshold found to within 3%. Where surfaces are compared, each has one site, chosen for its few bonds to the host, and beside a foreign atom if any is. It needn't be the easiest site. A group's atoms all get the same velocity, and the threshold for a recoil of just one of them could be quite different. A sample was searched again in other functionals. Three thresholds in r²SCAN were checked against electron-beam damage. A threshold's largest part is the energy to free an atom, which was checked by 24 elements' cohesive energies, without zero-point or spin–orbit terms. In r²SCAN those are a mean of 0.36 eV (6%) off, and the differences between elements 0.51 eV (25%), of which 94% have the right sign. The three thresholds meet the marks that were set beforehand, and those differences miss theirs, of 20%. Neither check has a surface of this sort, so it's unchecked."], "members": [{"member": "Si₀.₅Ge₀.₅(100), with OH on each dimer's Si and H on its Ge, on alternate sides of the row: GeH from atom 51, with 3 bonds to Ge and Si", "note": "Ge leaves.", "r²SCAN": 7.88}, {"member": "Si₀.₅Ge₀.₅(100)-(2×1), with one Cl on each dimer atom: GeCl from atom 51, with 3 bonds to Ge and Si", "r²SCAN": 6.81}, {"member": "Si₀.₅Ge₀.₅(100)-(2×1), with one H on each dimer atom: GeH from atom 51, with 3 bonds to Ge and Si", "note": "After a weaker kick it comes back while moving fast sideways, and might then bounce off.", "r²SCAN": 8.51}, {"member": "bare Si₀.₅Ge₀.₅(100), with buckled dimers (p(2×2)): Ge from atom 51, with 3 bonds to Ge and Si", "note": "After a weaker kick it comes back while moving fast sideways, and might then bounce off.", "r²SCAN": 7.32}]}, {"quantity": "the frozen removal energy, in eV", "methods_and_checks": ["In VASP, on few k-points. The energy to take the kicked atoms far away with every atom frozen, theirs and the slab's, as single points on the r²SCAN structure. The slab and the free atoms are each neutral, and each the lowest that a few starting spins led to. The other methods start from r²SCAN's electronic states, and only rVV10 has long-range dispersion. Nothing relaxes, so it's more than a desorption energy. It can't be measured."], "members": [{"member": "Si₀.₅Ge₀.₅(100), with OH on each dimer's Si and H on its Ge, on alternate sides of the row: GeH from atom 51, with 3 bonds to Ge and Si", "r²SCAN": 5.87, "r²SCAN+rVV10": 6.05, "PBEsol": 5.81, "RPBE": 4.9, "HSE06": 6.04}, {"member": "Si₀.₅Ge₀.₅(100)-(2×1), with one Cl on each dimer atom: GeCl from atom 51, with 3 bonds to Ge and Si", "r²SCAN": 5.07, "r²SCAN+rVV10": 5.34, "PBEsol": 5.0, "RPBE": 4.05, "HSE06": 5.11}, {"member": "Si₀.₅Ge₀.₅(100)-(2×1), with one H on each dimer atom: GeH from atom 51, with 3 bonds to Ge and Si", "r²SCAN": 6.03, "r²SCAN+rVV10": 6.19, "PBEsol": 6.09, "RPBE": 5.15, "HSE06": 6.12}, {"member": "bare Si₀.₅Ge₀.₅(100), with buckled dimers (p(2×2)): Ge from atom 51, with 3 bonds to Ge and Si", "r²SCAN": 5.47, "r²SCAN+rVV10": 5.62, "PBEsol": 5.57, "RPBE": 4.74, "HSE06": 5.56}], "agreement": {"margin": 0.1, "all methods": {"on_each_member's_sign": {"agree": 4, "disagree": 0}, "on_each_pair's_order": {"agree": 5, "disagree": 0, "too_close_to_tell": 1}}, "r²SCAN+rVV10 against r²SCAN": {"on_each_member's_sign": {"agree": 4, "disagree": 0}, "on_each_pair's_order": {"agree": 6, "disagree": 0}, "mean_difference": 0.19, "mean_absolute_difference_as_percent_of_the_mean_size": 3.4, "mean_absolute_difference_in_changes_between_members_as_percent_of_their_mean_size": 11.6}, "PBEsol against r²SCAN": {"on_each_member's_sign": {"agree": 4, "disagree": 0}, "on_each_pair's_order": {"agree": 6, "disagree": 0}, "mean_difference": 0.0075, "mean_absolute_difference_as_percent_of_the_mean_size": 1.3, "mean_absolute_difference_in_changes_between_members_as_percent_of_their_mean_size": 19.2}, "RPBE against r²SCAN": {"on_each_member's_sign": {"agree": 4, "disagree": 0}, "on_each_pair's_order": {"agree": 6, "disagree": 0}, "mean_difference": -0.9, "mean_absolute_difference_as_percent_of_the_mean_size": 16.0, "mean_absolute_difference_in_changes_between_members_as_percent_of_their_mean_size": 29.3}, "HSE06 against r²SCAN": {"on_each_member's_sign": {"agree": 4, "disagree": 0}, "on_each_pair's_order": {"agree": 5, "disagree": 0, "too_close_to_tell": 1}, "mean_difference": 0.0975, "mean_absolute_difference_as_percent_of_the_mean_size": 1.7, "mean_absolute_difference_in_changes_between_members_as_percent_of_their_mean_size": 11.9}}}]}